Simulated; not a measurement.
{"formula": "BiCdO2Cl", "space_group": "P2_1/m", "property": "relaxed structure and ground state", "method": {"name": "BLYP", "program": "dft", "in_general": "The crystal is relaxed with density functional theory in a plane-wave PAW code, using BLYP, a GGA functional, with spin. DFT starts from a learned potential's guess (PET-MAD or PET-OMat) where that lies near the starting structure, and from the starting structure too where the guess goes far. A few collinear magnetic orders are tried wherever a moment survives, and the relaxation keeps the starting symmetry unless such an order lowers it. All this is at 0 K, for perfectly ordered crystals, without zero-point energy, spin–orbit coupling, a Hubbard U or long-range dispersion forces.", "caveats": ["Spin–orbit coupling, which is left out, may narrow this gap. In our tests on 266 insulators with bismuth, pooled over methods from PBE and r²SCAN to hybrids and G₀W₀, it took 0.45 eV off the gap in the median, and up to 1.7."]}, "caution": "Some of these results are doubtful; see the notes after them.", "structure": {"cell": {"a": 6.79, "b": 4.308, "c": 7.794, "beta": 89.87}, "sites": [["Bi", "2e", 0.1794, 0.25, 0.3831], ["Cd", "2e", 0.1256, 0.25, 0.8712], ["O", "2e", 0.9537, 0.25, 0.5981], ["O", "2e", 1.0118, 0.25, 0.1462], ["Cl", "2e", 0.4748, 0.25, 0.7566]], "relaxed_in": "BLYP", "starting_structure": "a measured one from the Crystallography Open Database", "before_relaxation": {"space_group": "P2_1/m", "cell": {"a": 6.059, "b": 4.14, "c": 7.588, "beta": 101.53}, "sites": [["Bi", "2e", 0.1899, 0.25, 0.4046], ["Cd", "2e", 0.1637, 0.25, 0.9092], ["O", "2e", 0.945, 0.25, 0.6], ["O", "2e", 0.987, 0.25, 0.136], ["Cl", "2e", 0.536, 0.25, 0.8182]]}}, "values": {"volume_Å3_per_atom": 22.8, "density_g_per_cm3": 5.66, "formation_energy_eV_per_atom": -1.233, "band_gap_eV": 2.71, "least_direct_gap_eV": 2.71, "magnetic_order": "none"}, "measured": ["Measured at 293 K: a = 6.059 Å, b = 4.140 Å, c = 7.588 Å and β = 101.53° (Kirik et al., Acta Crystallographica C, 2001; COD 2012362). The relaxed volume is 22.2% larger. In the measured cell, the relaxed fractional coordinates put every atom within 0.54 Å of its measured place."], "notes_on_the_results": {"notes": ["Relaxed BiCdO₂Cl: space group P2_1/m, 10 atoms in the primitive cell, 22.80 Å³ per atom, 5.66 g/cm³", "Neighbours: Bi has 4 O (1 at 2.17, 1 at 2.27 and 2 at 2.34 Å) and 2 Cl at 3.37 Å [1 more Cl at 3.54 Å]. Cd has 4 O (1 at 2.28, 2 at 2.35 and 1 at 2.43 Å) and 1 Cl at 2.53 Å [distorted CdO₄Cl square pyramid]. O1 has 3 Bi (1 at 2.27 and 2 at 2.34 Å) and 1 Cd at 2.43 Å. O2 has 1 Bi at 2.17 Å and 3 Cd (1 at 2.28 and 2 at 2.35 Å). Cl has 1 Cd at 2.53 Å and 2 Bi at 3.37 Å. The shortest Cd–Cd distance is 3.40 Å, Bi–Cd 3.59 Å and Bi–Bi 3.73 Å.", "The strongest bonds, judged by their lengths, form layers, and the shortest contact between those is Bi–Cl at 3.37 Å.", "DFT ends in this structure from a learned potential's guess, which lay near the starting structure.", "Formation energy: −1.233 eV per atom, from rhombohedral Bi (space group R-3m), hcp Cd (space group P6_3/mmc), O₂ molecules and Cl₂ molecules.", "Magnetism: no moments survive from a start with parallel spins.", "Band gap (BLYP): 2.71 eV, direct, at the zone-boundary point k = (0.5, 0, 0). Spin–orbit coupling, which is left out, may narrow this gap. In our tests on 266 insulators with bismuth, pooled over methods from PBE and r²SCAN to hybrids and G₀W₀, it took 0.45 eV off the gap in the median, and up to 1.7. Here k is in the reciprocal axes of the conventional cell."], "on_the_method": {"caveats": ["Its layers, chains or molecules are all but unbound in this functional, so its volume probably depends on where the relaxation stopped."]}}, "run_times": {"this_calculation": ["BLYP single point (10 atoms, 48 k-points, spin-polarised): 9 s on 4 vCPUs (Intel Xeon).", "BLYP relaxation, 2 runs (10 atoms, 48 k-points): 14 s (2 steps) and 20 s (11 steps) on 4 vCPUs (Intel Xeon).", "BLYP relaxation (10 atoms, 168 k-points, 2 steps): 5 s on 16 vCPUs (AMD EPYC).", "BLYP single point with band energies, 2 runs (10 atoms, 48 k-points): 16 s (bands at 40 k-points) and 26 s (bands at 96 k-points) on 4 vCPUs (Intel Xeon).", "Together these used 7.0 vCPU-minutes."]}}